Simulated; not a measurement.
{"formula": "Mg2TiRh3", "space_group": "Cmmm", "property": "orbital make-up of the electronic states", "method": {"name": "r²SCAN, with Löwdin's projections of the states", "program": "our DFT code", "known_error": "In our tests on 61 crystals, our DFT code and VASP agreed within 0.05 eV on a centre and 1 point on a share nine times in ten, but another choice of orbitals often changes a share by 10 to 60% of itself, and typically moves a centre by 0.1 eV, or by 0.3 for an early metal's d and 0.7 for a metal's p."}, "notes": ["Our DFT code projects the states on free atoms' orbitals, made orthogonal by Löwdin's method, and our own script averages over energy, so counts and shares are approximate.", "A shell's centre is the mean energy of the middle 80% of its filled states, over all its element's atoms, and its marks are the means around their 10% and 90% points. Its count includes its share of the bonds, so a formally empty shell has one too.", "Energies are from the Fermi level, and states are counted down to −12 eV, or −17 for Ti 3d. A shell may have gaps between its marks, so its centre is a mean and needn't be a level. Weight in a distant band can pull a mark far out, and the centre too.", "Densities of states are of both spins, and are converged to about 5%, except beside narrow peaks and in dips. Those at the Fermi level are averaged over about 0.1 eV, so beside a steep edge they take in its tail.", "The rest of the states lies in shells that aren't named, such as most elements' outer s, or in no orbital, as between the atoms. Most metals' empty p shells aren't projected on, so their neighbours' counts and shares take in part of that weight."], "values": {"filled_shells": {"Ti 3d": {"electrons_per_atom": 2.7, "centre_eV": -2.61, "lower_mark_eV": -4.2, "upper_mark_eV": -0.6}, "Rh 4d": {"electrons_per_atom": 8.6, "centre_eV": -2.48, "lower_mark_eV": -4.0, "upper_mark_eV": -1.1}}, "states_at_the_fermi_level_per_eV_per_atom": 0.32, "mean_states_per_eV_per_atom_in_ranges_from_the_fermi_level": {"−1.5 to 0 eV": 0.83, "−0.3 to 0 eV": 0.4, "0 to 0.3 eV": 0.25, "0 to 1.5 eV": 0.47}, "shares_at_the_fermi_level_percent": {"Rh 4d": 45, "Ti 3d": 20, "the rest": 35}, "states_at_the_fermi_level_per_eV_per_atom_of_its_element": {"Ti 3d": 0.37, "Rh 4d": 0.29}}, "structure": {"cell": {"a": 4.351, "b": 13.027, "c": 6.191}, "sites": [["Mg", "2a", 0, 0, 0], ["Mg", "2d", 0, 0, 0.5], ["Mg", "4i", 0, 0.3333, 0], ["Ti", "4j", 0, 0.337, 0.5], ["Rh", "4l", 0, 0.5, 0.2559], ["Rh", "8n", 0, 0.17, 0.2614]], "relaxed_in": "r²SCAN", "starting_structure": "a calculated one from the Alexandria database"}, "ground_state": {"method": "r²SCAN", "program": "our DFT code", "energy_above_hull_meV_per_atom": 0, "magnetic_order": "none"}, "notes_on_the_results": {"notes": ["Within 1.5 eV of the Fermi level the density of states, per eV and atom and averaged over about 0.1 eV, is highest (1.75) at the lower end of that range. Within 1.5 eV of the Fermi level it is lowest (0.20) at +0.35 eV."]}, "run_times": {"this_property": ["Our DFT code, r²SCAN single point with density of states (12 atoms, 486 k-points, 2,816-point k-mesh for the density of states): 47 s on 16 vCPUs (AMD EPYC)."]}}